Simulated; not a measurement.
{"material": "amorphous In₆₇Sn₃₃ oxide", "family": "amorphous oxide semiconductors", "design": {"base": "In", "second": "Sn", "second_percent": 33, "third": null, "third_percent": 0, "fourth": null, "fourth_percent": 0}, "nominal_atomic_percent": {"In": 25.14, "O": 62.48, "Sn": 12.38}, "method": "One cell of this glass, which learned potentials quenched from the melt and DFT then relaxed. One cell's values scatter about the glass's. Springs kept the hot anions from pairing. So fast a quench leaves more disorder than a real glass has, and the composition may really crystallise or unmix. VASP then calculated the cells in r²SCAN+rVV10 at one k-point, without spin. A cell counts as relaxed if no force is over 0.15 eV/Å. A learned potential proposes how the ions follow a strain or a field, and directions in which it slides are pinned. That can leave one cell's modulus a fifth too high. The moduli are Voigt's averages, an upper bound. Neighbours are counted within 1.32 times the cation's usual distance to its three nearest anions, and their means are over the cations. The mean bond length averages each kind of bond's median. The formation energy is from the elements' crystals and molecules, whose runs had their own cutoff and k-meshes, with no correction. The electrons' responses are plain r²SCAN's. The spectrum is of independent electrons on a finer mesh, with the empty bands raised by HSE06's shift. Tauc's line is fitted where α is 30,000 to 200,000 per cm, and no gap is given where it ends well below the cells' lowest transitions. The index is at 633 nm, from ε∞ in a finite field, with that spectrum's dispersion.", "check_against_measurements": {"summary": "Against measurements on dense films and bulk glasses of oxides and oxynitrides, this method's mean error, and its root-mean-square error in a change, were: density 1% low and 5% (45 cases); Young's modulus 18% low and 21% (29 cases); index 1% high and 3% (34 cases); dielectric constant κ 3% low and 37% (76 cases); Tauc gap 13% low and 23% (31 cases, and 1 with no value). Over amorphous materials of all sorts, they were 1% high and 2% for 50 bond lengths, and 1% high and 13% for 53 coordination numbers. No formation energy or thermal conductivity was compared.", "properties": {"density": {"bar": "met", "least_change_taken_as_resolved": "12%"}, "Young's modulus": {"bar": "missed, with an error in a change of 21% (23% among films), against a bar of 11% and 64% for predicting no change", "least_change_taken_as_resolved": "26%"}, "refractive index": {"bar": "missed, with an error in a change of 4.1% among films, against a bar of 3.5% and 19% for predicting no change", "least_change_taken_as_resolved": "7%"}, "dielectric constant κ": {"bar": "missed, with an error in a change of 37% (45% among films), against a bar of 15% and 90% for predicting no change", "least_change_taken_as_resolved": "57%"}, "mean bond length": {"bar": "missed, with an error in a change of 2.7% among films, against a bar of 2% and 22% for predicting no change", "least_change_taken_as_resolved": "4%"}, "mean coordination number": {"bar": "missed, with an error in a change of 13% (15% among films), against a bar of 10% and 69% for predicting no change", "least_change_taken_as_resolved": "17%"}}}, "atoms_in_the_cell": {"In": 24, "O": 60, "Sn": 12}, "density_g_per_cm3": 6.614, "youngs_modulus_gpa": 101.076, "mean_coordination": 5.722, "mean_bond_length_angstrom": 2.123, "formation_energy_ev_per_atom": -1.771, "bulk_modulus_gpa": 106.738, "shear_modulus_gpa": 37.654, "failures": [], "structure_from_the_learned_potential": {"cubic_cell_side_angstrom": 10.9, "positions_angstrom": {"In": [[9.624, 4.885, 5.609], [8.446, 0.53, 1.167], [6.202, 8.935, 1.713], [9.869, 5.521, 9.318], [6.238, 2.899, 0.959], [1.249, 2.815, 0.364], [9.764, 2.341, 3.394], [0.748, 10.455, 1.441], [9.381, 9.028, 3.372], [4.932, 10.774, 6.786], [1.694, 0.638, 8.908], [4.204, 4.147, 5.321], [1.793, 4.324, 2.936], [9.3, 8.406, 10.294], [1.594, 6.203, 5.634], [7.454, 8.225, 6.582], [5.507, 8.289, 9.36], [1.851, 7.941, 8.401], [9.861, 5.656, 2.38], [9.537, 1.91, 6.588], [6.849, 4.957, 7.344], [3.93, 7.169, 3.25], [3.707, 10.608, 0.585], [1.794, 1.866, 5.783]], "O": [[7.289, 1.584, 10.615], [5.179, 6.182, 5.102], [0.757, 9.763, 8.514], [0.275, 3.998, 9.79], [8.98, 0.336, 7.737], [4.385, 9.835, 2.543], [2.256, 3.988, 6.307], [5.615, 9.039, 5.709], [8.384, 1.505, 4.844], [6.091, 3.899, 4.342], [0.746, 8.176, 6.392], [10.822, 2.802, 5.152], [0.184, 5.602, 4.322], [7.734, 9.993, 2.496], [5.912, 7.178, 2.755], [2.868, 3.896, 1.122], [5.256, 6.396, 10.322], [3.444, 1.199, 10.017], [10.497, 8.615, 1.125], [3.013, 2.622, 4.132], [0.675, 2.119, 7.705], [6.624, 4.846, 1.67], [8.592, 3.72, 6.997], [2.981, 5.446, 4.093], [0.847, 5.917, 1.696], [7.305, 7.922, 10.869], [7.88, 2.255, 2.282], [9.013, 8.251, 8.112], [5.458, 9.797, 10.808], [3.308, 1.299, 7.385], [2.858, 0.025, 5.055], [3.287, 6.849, 1.34], [5.965, 1.322, 8.084], [7.796, 5.323, 9.164], [9.118, 5.859, 0.415], [0.154, 3.36, 2.111], [2.098, 9.294, 0.197], [8.541, 7.086, 3.141], [3.825, 8.94, 7.967], [8.99, 9.143, 5.478], [2.423, 6.525, 9.89], [2.975, 8.04, 4.899], [2.923, 3.829, 9.231], [6.566, 9.671, 8.12], [7.817, 6.139, 5.765], [0.324, 0.007, 5.915], [5.985, 6.996, 7.67], [0.623, 9.144, 3.345], [2.91, 6.492, 7.188], [5.304, 1.016, 4.965], [5.104, 3.858, 7.239], [8.697, 4.436, 3.693], [5.344, 1.699, 2.4], [0.108, 7.294, 9.727], [0.051, 5.423, 7.366], [10.087, 0.462, 2.449], [2.45, 0.781, 1.97], [0.606, 0.984, 10.693], [8.743, 10.369, 10.323], [5.207, 3.71, 10.271]], "Sn": [[4.452, 2.534, 8.714], [7.422, 0.306, 9.061], [1.518, 9.479, 5.026], [4.439, 7.565, 6.418], [3.693, 5.226, 10.744], [3.856, 0.787, 3.454], [7.122, 5.925, 0.078], [1.391, 7.422, 0.569], [1.331, 4.024, 8.073], [6.711, 2.026, 3.972], [10.152, 9.595, 7.116], [6.999, 5.757, 3.802]]}}, "structure_relaxed_by_dft": {"cubic_cell_side_angstrom": 10.887, "positions_angstrom": {"In": [[9.617, 4.884, 5.605], [8.451, 0.541, 1.154], [6.208, 8.915, 1.716], [9.852, 5.507, 9.306], [6.233, 2.889, 0.965], [1.23, 2.812, 0.372], [9.75, 2.346, 3.396], [0.74, 10.442, 1.426], [9.372, 9.004, 3.358], [4.916, 10.754, 6.776], [1.7, 0.638, 8.894], [4.201, 4.155, 5.305], [1.805, 4.327, 2.936], [9.288, 8.394, 10.284], [1.594, 6.202, 5.623], [7.448, 8.209, 6.572], [5.495, 8.282, 9.354], [1.846, 7.935, 8.395], [9.848, 5.638, 2.379], [9.537, 1.915, 6.596], [6.835, 4.954, 7.332], [3.901, 7.233, 3.226], [3.709, 10.597, 0.583], [1.795, 1.876, 5.773]], "O": [[7.294, 1.605, 10.583], [5.193, 6.156, 5.127], [0.753, 9.757, 8.501], [0.285, 4.003, 9.786], [8.964, 0.33, 7.727], [4.37, 9.79, 2.556], [2.255, 3.995, 6.288], [5.611, 9.027, 5.696], [8.377, 1.499, 4.858], [6.083, 3.881, 4.328], [0.74, 8.166, 6.389], [10.812, 2.814, 5.148], [0.18, 5.611, 4.31], [7.732, 9.99, 2.488], [5.89, 7.165, 2.76], [2.866, 3.888, 1.123], [5.244, 6.393, 10.317], [3.458, 1.193, 10.0], [10.479, 8.603, 1.138], [3.007, 2.623, 4.113], [0.675, 2.129, 7.702], [6.602, 4.84, 1.674], [8.579, 3.717, 6.997], [2.989, 5.476, 4.078], [0.846, 5.908, 1.691], [7.297, 7.903, 10.866], [7.87, 2.248, 2.281], [9.004, 8.225, 8.099], [5.467, 9.797, 10.801], [3.3, 1.3, 7.369], [2.854, 0.026, 5.052], [3.278, 6.843, 1.328], [5.955, 1.316, 8.068], [7.78, 5.304, 9.15], [9.104, 5.827, 0.419], [0.153, 3.364, 2.116], [2.102, 9.281, 0.181], [8.519, 7.074, 3.13], [3.81, 8.943, 7.951], [8.983, 9.127, 5.462], [2.412, 6.495, 9.864], [2.973, 8.045, 4.909], [2.931, 3.829, 9.21], [6.559, 9.654, 8.117], [7.822, 6.138, 5.761], [0.321, 0.015, 5.911], [5.975, 6.987, 7.673], [0.636, 9.131, 3.341], [2.905, 6.482, 7.187], [5.295, 1.004, 4.963], [5.098, 3.846, 7.221], [8.679, 4.425, 3.697], [5.337, 1.668, 2.389], [0.104, 7.284, 9.717], [0.049, 5.429, 7.357], [10.084, 0.474, 2.45], [2.443, 0.769, 1.968], [0.596, 0.982, 10.672], [8.729, 10.351, 10.311], [5.21, 3.706, 10.259]], "Sn": [[4.456, 2.534, 8.697], [7.41, 0.308, 9.049], [1.512, 9.474, 5.03], [4.437, 7.55, 6.416], [3.688, 5.21, 10.726], [3.846, 0.782, 3.45], [7.11, 5.903, 0.076], [1.386, 7.406, 0.562], [1.337, 4.034, 8.061], [6.706, 2.005, 3.974], [10.133, 9.58, 7.11], [6.984, 5.752, 3.805]]}}, "run_times": ["melt and quench on the learned potential PET-MAD-S 1.6 (with VASP's single points, to correct its pressure), 4 runs (96 to 104 atoms): 2,691 to 4,844 s each on 16 vCPUs (AMD EPYC, Intel Xeon).", "r²SCAN+rVV10 relaxation in VASP, 6 runs (96 to 104 atoms): 680 to 1,996 s each on 16 vCPUs (AMD EPYC, Intel Xeon).", "r²SCAN response to a field in VASP, 4 runs (96 to 104 atoms): 2,590 to 4,954 s each on 16 vCPUs (AMD EPYC).", "r²SCAN+rVV10 force constants in VASP, 4 runs (96 to 104 atoms): 862 to 1,299 s each on 16 vCPUs (AMD EPYC, Intel Xeon).", "r²SCAN+rVV10 elastic constants in VASP, 5 runs (96 to 104 atoms): 1,230 to 2,546 s each on 16 vCPUs (AMD EPYC, Intel Xeon).", "HSE06 levels in VASP, 4 runs (96 to 104 atoms): 297 to 593 s each on 16 vCPUs (AMD EPYC).", "r²SCAN optical spectrum in VASP, 4 runs (96 to 104 atoms): 1,379 to 3,446 s each on 16 vCPUs (AMD EPYC).", "r²SCAN+rVV10 elastic constants in VASP, with no result: 2,606 s on 16 vCPUs (AMD EPYC).", "melt and quench on the learned potential PET-MAD-S 1.6, 2 runs (96 atoms): 6,266 to 13,411 s each on 4 vCPUs (Intel Xeon)."]}